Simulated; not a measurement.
{"formula": "NaLiNbCl6", "space_group": "P-31c", "property": "band gap", "method": {"name": "HSE06, without phonons or spin–orbit coupling", "program": "dft", "known_error": "In our one test on a magnet of a 4d or 5d metal HSE06's gap was about 2 eV wider than the measured one, and in 44 magnetic insulators of 3d metals it missed by 0.7 eV on average."}, "notes": ["An atomic sphere holds only a third to three quarters of a 4d or 5d ion's spin.", "The remaining notes are on the crystal's structure and ground state.", "r²SCAN+rVV10 can choose the wrong magnetic order, or give one to a crystal that really has none."], "caution": "The crystal's structure or ground state is in some doubt; see the notes after the results.", "structure": {"cell": {"a": 6.348, "c": 11.951}, "sites": [["Na", "2b", 0, 0, 0], ["Li", "2c", "1/3", "2/3", 0.25], ["Nb", "2d", "2/3", "1/3", 0.25], ["Cl", "12i", 0.0131, 0.3637, 0.6331]], "relaxed_in": "r²SCAN+rVV10", "starting_structure": "a calculated one from the Alexandria database"}, "values": {"band_gap_eV": 1.49, "gap_type": "direct", "valence_top_at": "M", "conduction_bottom_at": "M", "least_direct_gap_eV": 1.49, "sizes_of_the_largest_moments_within_atomic_spheres_μB": {"Nb": 0.64}}, "ground_state": {"method": "r²SCAN+rVV10", "program": "dft", "energy_above_hull_meV_per_atom": 20, "band_gap_eV": 0.32, "magnetic_order": "ferromagnetic", "kind_of_order_is_decided_in_this_method": false}, "notes_on_the_results": {"notes": ["Both edges belong to the majority spin.", "The remaining notes are on the crystal's structure and ground state.", "The magnetic order is undecided, since the lowest states are too close to rank with confidence.", "A distortion to a lower symmetry strains the crystal by up to 0.6% and shifts atoms by up to 0.02 Å, which is averaged out in the structure that is given."]}, "run_times": {"this_property": ["HSE06 single point with band energies (18 atoms, 24 k-points, bands at 2 k-points, spin-polarised): 68 s on 16 vCPUs (Intel Xeon)."]}}